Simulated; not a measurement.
{"property": "capture of carriers at a defect's level", "host": "α-Al₂O₃", "formula": "Al2O3", "space_group": "R-3c", "defect": "C on a site of O next to F on a site of O", "symbol": "C_O–F_O", "level": "(+2/+1)", "series": ["Capture at the levels of C_O–F_O in α-Al₂O₃", "Capture at the (+2/+1) level of C_O in α-Al₂O₃, alone and with a neighbouring defect", "Capture at the (+2/+1) level of F_O in α-Al₂O₃, alone and with a neighbouring defect"], "method": "Every value is calculated by DFT, and not measured, in our plane-wave PAW DFT code. Each is under its method's name: the screened hybrid HSE06; DD-r²SCAN, which is r²SCAN with a share of 1/ε∞ = 0.322 of unscreened exact exchange; the middle-range hybrid HISS; or plain r²SCAN, whose gap is too narrow. The cell has 190 sites, on r²SCAN's lattice, with one mean-value k-point and smooth cutoffs centred on 510 eV (HSE06 and HISS) and 570 eV (DD-r²SCAN and r²SCAN). Each charge's start came from a search of many sites, shapes and spins in r²SCAN and HSE06, on an earlier build. HSE06 relaxed those starts. To find two states that a downhill path joins, one charge's structure is then given the other charge and relaxed. Each method relaxed both states at those spins, and followed each along the line through the minima, with closed shells kept unpolarised. Lower electronic states were searched for at both minima's structures, and not at the other points. The points take a looser SCF tolerance than the default, which moved a test's energy by under 0.2 meV. Where the carrier leaves its orbital on the defect, the difference of the two curves is extended as a straight line. Levels have Kumagai and Oba's correction (Phys. Rev. B 89, 195205), and count from that method's own band edges. The ions beyond the cell are added, as a second vibration that a point charge displaces, to the relaxation energies, Huang–Rhys factors, light, barriers and cross-sections. Cross-sections follow Alkauskas, Yan and Van de Walle (Phys. Rev. B 90, 075202), on each method's anharmonic curves. All take HSE06's electron–phonon coupling with the bands within 26 meV of the edge, uncorrected for the cell's charge, and a point charge's Sommerfeld factor at HSE06's harmonic mean mass. That analysis is by our own code. There is no spin–orbit coupling, dispersion term, vibrational entropy or narrowing of the gap by vibrations.", "lab_check": {"result": "This kind missed most of the marks that were set before it was compared with measurements. Only its levels passed. The figures are HSE06's, mostly for Si, Ge and GaN, and no gate oxide or silicon nitride was checked.", "levels": "Passed in HSE06 and DD-r²SCAN, and missed in the other two. 55 of 57 were found, and missed by 0.13 eV on average (10% of the gap), and by up to 0.67. DD-r²SCAN's missed by 0.13, HISS's by 0.18 and r²SCAN's by 0.28. Differences within a host missed by 0.14 eV, which is 90% of their mean size, though those over 0.2 eV had the right sign in 93% of pairs. The only three in oxides (Ga₂O₃ and ZnO) were all about 0.4 eV too shallow (34 to 71% of their depth). HSE06's gaps of GaN and AlN are 8% too narrow, and the other hybrids' 5 to 16% too wide. Oxides' gaps may be further off.", "relaxation_energies": "Missed. 20 were too large by 0.17 eV on average (53% of the measured mean), as an offset and not a factor, and the other hybrids' were larger still. In GaN about 0.07 eV of that comes from how the measured ones are defined. Changes within a host were good to 28%, and those over 0.1 eV had the right sign in 96% of pairs. Ten phonon energies were 37% too low, largely as they leave out the ions beyond the cell.", "light": "Missed. All 16 energies were too low, by 0.45 eV on average (17%; DD-r²SCAN's missed by 12% and HISS's by 11%) and by up to 1.3 in ZnO, though changes over 0.2 eV within a host all had the right sign. Ten widths in GaN were within 11% on average, but their order was unreliable.", "cross_sections": "Missed badly. 30 of 44 got a value. The 16 that release under three times their relaxation energy were off by a median factor of 10, and by up to 10⁵. The other 14 were off by a median factor of about 6,000, and by up to 10¹⁰ or more, nearly all too low, as were all 7 at attractive centres.", "barriers": "Missed. The cross-sections' own had a value for only 11, which missed by 0.02 eV on average, or as much as their size. Of the 16 classical barriers on the curves, 8 were under 0.1 eV, and the rest were 0.12 to 2.3 eV. So a high barrier or a small cross-section here doesn't show that the real capture is slow."}, "known_error": "A random sample, of 69 levels of 25 defects, was repeated in HSE06 in a cell about twice as large, at one k-point. In gaps over 2 eV the levels moved by 0.3% of the gap on average, the relaxation energies by 1.5% of their mean and the barriers by 5% of theirs. In narrower gaps those were 1.3%, 7% and 27%, the last mostly in a few cases. Cross-sections typically moved under twofold, but at worst by over 10⁵ (in Ge). By the later, fuller set of those repeats, about one in nine distances between the minima, and one in seven Huang–Rhys factors, moved by 10% or more. Searching 26 crossings in all coordinates changed their barriers by about 20% of their mean, and lowered 5 by over 0.1 eV. In a small cell, VASP's HSE06 repeated 172 sums of the two relaxation energies to 0.3% of their mean in the wider gaps, and to 0.5% in the narrower. In one more it ended in another electronic state, and was 55% higher. A barrier that rests on an extended curve is rough. Searching 61 defects again, with three times the random moves, found a lower state at 7 of their 183 stable charges (4%).", "definitions": "Q is the mass-weighted distance along the straight line from the higher charge's minimum (x = 0) to the lower's (x = 1). A charge's relaxation energy is its energy at the other's structure above its own minimum. Its phonon energy is from the cell's curvature along Q about that minimum, and its Huang–Rhys factor counts the phonons in its relaxation. A barrier on the curves is the least classical energy at which the two states meet, with the carrier at its band's edge. Tunnelling or a crossing off the line can make a real activation energy far lower, and a repulsive centre's field adds to it. Marcus's is (released − λ)²/4λ, for the mean relaxation energy λ, where the two are within twofold. A capture is inverted if it releases more than the final charge's relaxation energy. Light's energies are vertical ones, between the level and that band's edge. They're given where they lie in the gap and both charges keep the carrier on the defect, and don't show that it glows. A width is at half height, for a Gaussian. It takes one vibration along the line for all those in the cell, and so is narrower than they would give wherever soft and stiff ones both take part. A cross-section is for direct capture by many phonons alone, into one final structure, and is the coefficient over √(3kT/m), with the density-of-states mass. It leaves out capture through excited or hydrogen-like states, other vibrations, Auger capture and light, so a real one can be far larger. The carrier is taken to be in its band, though many oxides trap holes by themselves. A host's atom between the sites, with an empty site beside it, has sometimes just swung aside by about 1 Å, with its bonds whole. A small v is a vacancy.", "notes_with_values_in_HSE06_unless_they_name_another_method": ["Some of these results are doubtful; see the notes after them."], "band_gap_eV": {"HSE06": 8.11, "DD-r²SCAN": 10.15, "HISS": 9.45, "r²SCAN": 7.15}, "level_above_valence_band_eV": {"HSE06": 2.59, "DD-r²SCAN": 3.48, "HISS": 3.13, "r²SCAN": 1.65}, "distance_between_the_minima_u½Å": {"HSE06": 3.89, "DD-r²SCAN": 3.9, "HISS": 3.94, "r²SCAN": 3.76}, "longest_move_of_an_atom_Å": {"HSE06": 0.68, "DD-r²SCAN": 0.68, "HISS": 0.69, "r²SCAN": 0.65}, "part_of_each_relaxation_energy_from_ions_beyond_the_cell_eV": 0.39, "states": [{"charge": 2, "net_spin_μB": 1, "structure_in_HSE06": "One C lies 0.58 Å from a 4-fold site of O, with 1 O at 1.55 Å and 3 Al at 1.94 to 2.05 Å. One F lies on a 4-fold site of O, with 4 Al at 1.89 to 2.22 Å. Those two atoms are 2.73 Å apart. Of the host's other atoms, these have drawn apart: Al–O from 1.97 to 2.80 Å.", "relaxation_energy_eV": {"HSE06": 2.01, "DD-r²SCAN": 2.05, "HISS": 2.16, "r²SCAN": 1.66}, "phonon_energy_meV": {"HSE06": 79, "DD-r²SCAN": 80, "HISS": 84, "r²SCAN": 69}, "Huang_Rhys_factor": {"HSE06": 24.0, "DD-r²SCAN": 24.0, "HISS": 25.0, "r²SCAN": 22.0}}, {"charge": 1, "net_spin_μB": 2, "structure_in_HSE06": "One C lies on a 4-fold site of O, with 4 Al at 1.92 to 2.14 Å. One F lies on a 4-fold site of O, with 4 Al at 1.91 to 2.20 Å. Those two atoms are 2.79 Å apart.", "relaxation_energy_eV": {"HSE06": 4.97, "DD-r²SCAN": 5.39, "HISS": 5.51, "r²SCAN": 4.78}, "phonon_energy_meV": {"HSE06": 54, "DD-r²SCAN": 56, "HISS": 56, "r²SCAN": 54}, "Huang_Rhys_factor": {"HSE06": 88.0, "DD-r²SCAN": 94.0, "HISS": 96.0, "r²SCAN": 85.0}}], "electron_capture": {"reaction": "C_O–F_O(+2) + e⁻ → C_O–F_O(+1)", "centre": "attractive", "energy_released_eV": {"HSE06": 5.52, "DD-r²SCAN": 6.67, "HISS": 6.32, "r²SCAN": 5.5}, "barrier_rests_on_an_extended_curve_in": "HSE06, DD-r²SCAN, HISS and r²SCAN", "barrier_on_the_curves_eV": {"HSE06": 0.01, "DD-r²SCAN": "0.1 to 0.3, by where the extension begins", "HISS": "0.0 to 0.2, by where the extension begins", "r²SCAN": 0.06}, "emitted_light_eV": {"HSE06": 0.56, "DD-r²SCAN": 1.28, "HISS": 0.81, "r²SCAN": 0.72}, "absorbed_light_that_frees_the_carrier_eV": {"HSE06": 7.54, "DD-r²SCAN": 8.72, "HISS": 8.48}, "direct_multiphonon_cross_section_at_300_K_cm²": {"HSE06": 3.4e-14, "r²SCAN": 1.3e-14}, "in_HSE06": {"coupling_eV_per_u½Å": 0.016, "coupling_taken_at": "C_O–F_O(+1)", "Sommerfeld_factor_at_300_K": 20.0, "coefficient_at_300_K_cm³_per_s": 6.4e-07, "cross_section_cm²": {"150 K": 6.9e-14, "450 K": 2.2e-14}, "its_activation_energy_near_300_K_eV": -0.03}}, "hole_capture": {"reaction": "C_O–F_O(+1) + h⁺ → C_O–F_O(+2)", "centre": "repulsive", "energy_released_eV": {"HSE06": 2.59, "DD-r²SCAN": 3.48, "HISS": 3.13, "r²SCAN": 1.65}, "barrier_on_the_curves_eV": {"DD-r²SCAN": "not found, as the level stops moving", "HISS": "not found, as the level stops moving", "r²SCAN": 0.0}, "emitted_light_eV": {"HSE06": 0.58, "DD-r²SCAN": 1.43, "HISS": 0.97}, "absorbed_light_that_frees_the_carrier_eV": {"HSE06": 7.56, "DD-r²SCAN": 8.87, "HISS": 8.63, "r²SCAN": 6.43}, "doubts_on_the_cross_section": "In HSE06 the curves cross close to the minimum at which the coupling was taken, where a coupling that is linear in the move vanishes, so the cross-section may be off tenfold or more, mostly by being too small. With the coupling at C_O–F_O(+2) instead, HSE06 gives 6.4e-19 cm², though that coupling may be another orbital's.", "direct_multiphonon_cross_section_at_300_K_cm²": {"HSE06": 5.7e-22}, "in_HSE06": {"coupling_eV_per_u½Å": 0.0051, "coupling_taken_at": "C_O–F_O(+1)", "Sommerfeld_factor_at_300_K": 0.0013, "coefficient_at_300_K_cm³_per_s": 4.6e-15, "cross_section_cm²": {"150 K": 6.1e-23, "450 K": 2e-21}, "its_activation_energy_near_300_K_eV": 0.08}}, "agreement_between_methods": {"the_level_lies": {"in the gap's lower half": "HSE06, DD-r²SCAN, HISS and r²SCAN"}, "the_lower_barrier_on_the_curves_is": {"the electron's": "HSE06", "the hole's": "r²SCAN"}, "the_electron's_capture_is": {"inverted": "HSE06, DD-r²SCAN, HISS and r²SCAN"}, "the_hole's_capture_is": {"inverted": "HSE06, DD-r²SCAN and HISS", "not inverted": "r²SCAN"}, "range_of_λ_among_the_hybrids_as_percent_of_its_mean": 9}, "atoms_in_HSE06": {"orbital_that_takes_the_carrier": "By Löwdin's projections at x = 0.5 and one k-point, which can make like atoms differ, it has 63% on C1 (mostly p) and 18% on O1 (mostly p), and 1% on the half of the atoms that is furthest from the defect.", "bonds_and_near_distances_that_change_most_Å_from_+2_to_+1": ["O1–C1 1.546 → 2.716", "Al9–O1 2.797 → 1.984", "Al7–C1 2.473 → 2.136", "Al3–O2 1.831 → 1.958", "O1–Al8 1.973 → 1.857", "Al4–C1 2.054 → 1.941"], "columns": "atom | place at x = 0, in Å from the defect's middle | move to x = 1, in Å | moments at x = 0 and 1, in μB | Bader charges likewise", "nearest_atoms": ["C1 | -0.17 -1.33 -0.23 | 0.30 -0.18 0.41 | 0.55 1.18 | -1.11 -1.67", "F1 | 0.17 1.33 0.23 | 0.00 -0.06 -0.01 | 0.01 0.01 | -0.95 -0.95", "O1 | -1.12 -1.39 -1.45 | -0.41 -0.14 -0.52 | 0.05 0.04 | -1.43 -1.72", "Al1 | -0.70 2.71 -0.73 | 0.00 -0.02 0.00 | 0.00 0.00 | 2.60 2.59", "Al2 | -0.79 -0.13 1.16 | 0.00 -0.05 0.05 | 0.03 0.09 | 2.56 2.56", "Al3 | -0.47 -3.10 -1.17 | -0.11 0.17 -0.03 | 0.04 0.10 | 2.57 2.57", "Al4 | 1.80 -1.52 -0.74 | 0.03 -0.03 0.00 | 0.05 0.09 | 2.56 2.56", "Al5 | 1.83 1.22 1.58 | 0.00 -0.01 0.00 | 0.00 0.01 | 2.59 2.59", "Al6 | 1.86 1.26 -1.21 | -0.02 -0.03 0.00 | 0.01 0.01 | 2.59 2.59", "Al7 | -0.71 -2.95 1.56 | 0.03 0.04 0.01 | 0.05 0.10 | 2.58 2.57", "O2 | 0.10 -4.18 0.19 | 0.00 0.05 -0.01 | 0.02 0.05 | -1.73 -1.71", "Al8 | -0.55 -0.09 -2.81 | -0.07 -0.06 0.00 | 0.01 0.01 | 2.59 2.59", "Al9 | -3.13 -1.52 -3.39 | 0.13 0.00 0.09 | 0.00 0.00 | 2.58 2.59"]}, "curves_in_HSE06": {"columns": "x | Q in u½Å | the cell's energy in eV above its own minimum, of C_O–F_O(+2) | of C_O–F_O(+1). Brackets mark a point that the curve leaves out, as one charge's electrons are changing their state there or before it, and a dash one that wasn't obtained.", "points": ["-0.34 | -1.33 | 2.688 | –", "-0.28 | -1.08 | 1.460 | –", "-0.20 | -0.78 | 0.615 | –", "-0.17 | -0.65 | 0.393 | (5.464)", "0.00 | 0.00 | 0.000 | (4.574)", "0.17 | 0.65 | 0.169 | 3.278", "0.33 | 1.30 | 0.479 | 2.050", "0.50 | 1.95 | 0.794 | 1.139", "0.67 | 2.60 | 1.078 | 0.513", "0.83 | 3.25 | 1.341 | 0.134", "1.00 | 3.89 | 1.617 | 0.000", "1.17 | 4.57 | 2.033 | 0.170", "1.32 | 5.13 | 2.618 | 0.644", "1.45 | 5.65 | 3.478 | 1.456", "1.57 | 6.12 | 4.702 | 2.671"]}, "host_crystal": {"primitive_cell_Å": ["-4.7596 0.0000 0.0000", "2.3798 -4.1219 0.0000", "-2.3798 1.3740 4.3321"], "supercell_matrix": [[-2, -3, -1], [0, 2, -1], [3, 0, -1]], "nearest_image_Å": 12.7, "means_over_directions_in_r²SCAN": {"optical_permittivity": 3.1, "static_permittivity": 10.1, "mean_longitudinal_optical_phonon_meV": 108}, "masses_of_one_band_and_valley_in_HSE06": {"electron": {"density_of_states": 0.38, "harmonic_mean": 0.38}, "hole": {"density_of_states": 2.1, "harmonic_mean": 0.9}}}, "notes_on_the_results": {"notes_with_values_in_HSE06_unless_they_name_another_method": ["In the search for starts C_O–F_O(+1) had another spin within 0.1 eV, so its spin is undecided.", "At the other charge's structure C_O–F_O(+1) has a lower electronic state than the one whose values are given: by 2.89 eV in HSE06 (net spin 0 μB), 2.92 eV in DD-r²SCAN (net spin 0 μB), 3.16 eV in HISS (net spin 0 μB) and 2.55 eV in r²SCAN (net spin 0 μB).", "In the search for starts this pair at +2 lay above its separated parts at every Fermi level, so there it isn't bound, and would last only while they can't move.", "In HSE06, DD-r²SCAN and HISS the carrier changes its orbital on the defect between the minima. The curves keep to one orbital, so barriers beyond that change are less sure.", "In HSE06, DD-r²SCAN, HISS and r²SCAN an atom moves by over 0.6 Å, so one straight vibration describes the change only roughly.", "In DD-r²SCAN and HISS the level stops moving along the line before it reaches the valence band. An excited state, which an extended curve may follow, or other motions could still take it there, so this doesn't show that holes are captured slowly.", "In DD-r²SCAN the range of the electron's barrier includes an extension from a point at which two orbitals seem to mix, which tends to be too high."]}, "run_times": ["HSE06 relaxation and search for lower electronic states in our DFT code, 3 runs (190 atoms): 25 to 32 s each on one H100.", "HSE06 in our DFT code: both charges' relaxations, the points of both curves, and the searches for lower electronic states (190 atoms): 219 s on one H100.", "HSE06 relaxation of the perfect supercell, and band edges in the primitive cell, in our DFT code (190 atoms): 22 s on one H200.", "HSE06 electron–phonon couplings with the band edges in our DFT code (190 atoms): 161 s on one H100.", "DD-r²SCAN in our DFT code: both charges' relaxations, the points of both curves, and the searches for lower electronic states (190 atoms): 333 s on one H100.", "DD-r²SCAN relaxation of the perfect supercell, and band edges in the primitive cell, in our DFT code (190 atoms): 15 s on one H100.", "HISS in our DFT code: both charges' relaxations, the points of both curves, and the searches for lower electronic states (190 atoms): 289 s on one H100.", "HISS relaxation of the perfect supercell, and band edges in the primitive cell, in our DFT code (190 atoms): 28 s on one H200.", "r²SCAN in our DFT code: both charges' relaxations, the points of both curves, and the searches for lower electronic states (190 atoms): 1,173 s on 32 vCPUs (AMD EPYC 9755).", "r²SCAN relaxation of the perfect supercell, and band edges in the primitive cell, in our DFT code (190 atoms): 20 s on 32 vCPUs (Intel Xeon)."]}